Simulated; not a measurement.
{"series": "Ions by the loss of Cl from NClₙ, in the gas", "what_changes": "the number of Cl ligands, n", "about": "These values are gathered from the members' own records, and the series may have further members that aren't given here. A pair of members is compared in the methods that have both. The methods disagree on it if two put it in opposite orders, each by more than any stated margin, and it's otherwise too close to tell if one is within that margin. Signs are counted likewise. A percentage is null where the mean size is within the margin. Agreement between methods doesn't show that they're right.", "quantities": [{"quantity": "the threshold at 0 K of dissociative attachment, with the electron on what is lost, in eV", "methods_and_checks": ["A threshold is the least energy that an electron has to bring for the parts at rest, with no barrier or resonance calculated, and a negative one means that the step gives out energy. Single points in PySCF, in a triple-zeta basis with diffuse functions (quadruple zeta for CCSD(T)), on ωB97X-D3(BJ) structures, with a shared spin–orbit shift and, unless the value is vertical, zero-point energy. A member may never have been made. Each ion has the lowest form that any start reached. Other isomers weren't searched for, and may lie lower. Thresholds of attachment aren't checked against measurements."], "members": [{"member": "e⁻ + NCl → N + Cl⁻", "ωB97M-V": -0.75, "PBE0-D3(BJ)": -0.52, "r²SCAN-D4": -0.55, "B2GP-PLYP-D3(BJ)": -0.86, "CCSD(T)": -0.91}, {"member": "e⁻ + NCl2 → NCl + Cl⁻", "ωB97M-V": -1.63, "PBE0-D3(BJ)": -1.53, "r²SCAN-D4": -1.58, "B2GP-PLYP-D3(BJ)": -1.68, "CCSD(T)": -1.64}, {"member": "e⁻ + NCl3 → NCl2 + Cl⁻", "ωB97M-V": -2.11, "PBE0-D3(BJ)": -2.16, "r²SCAN-D4": -2.28, "B2GP-PLYP-D3(BJ)": -2.13, "CCSD(T)": -2.07}], "agreement": {"margin": 0.05, "all methods": {"on_each_member's_sign": {"agree": 3, "disagree": 0}, "on_each_pair's_order": {"agree": 3, "disagree": 0}}, "PBE0-D3(BJ) against ωB97M-V": {"on_each_member's_sign": {"agree": 3, "disagree": 0}, "on_each_pair's_order": {"agree": 3, "disagree": 0}, "mean_difference": 0.0933, "mean_absolute_difference_as_percent_of_the_mean_size": 8.5, "mean_absolute_difference_in_changes_between_members_as_percent_of_their_mean_size": 20.6}, "r²SCAN-D4 against ωB97M-V": {"on_each_member's_sign": {"agree": 3, "disagree": 0}, "on_each_pair's_order": {"agree": 3, "disagree": 0}, "mean_difference": 0.0267, "mean_absolute_difference_as_percent_of_the_mean_size": 9.4, "mean_absolute_difference_in_changes_between_members_as_percent_of_their_mean_size": 27.2}, "B2GP-PLYP-D3(BJ) against ωB97M-V": {"on_each_member's_sign": {"agree": 3, "disagree": 0}, "on_each_pair's_order": {"agree": 3, "disagree": 0}, "mean_difference": -0.06, "mean_absolute_difference_as_percent_of_the_mean_size": 4.0, "mean_absolute_difference_in_changes_between_members_as_percent_of_their_mean_size": 6.6}, "CCSD(T) against ωB97M-V": {"on_each_member's_sign": {"agree": 3, "disagree": 0}, "on_each_pair's_order": {"agree": 3, "disagree": 0}, "mean_difference": -0.0433, "mean_absolute_difference_as_percent_of_the_mean_size": 4.7, "mean_absolute_difference_in_changes_between_members_as_percent_of_their_mean_size": 14.7}}}, {"quantity": "the threshold at 0 K of dissociative ionisation, in eV", "methods_and_checks": ["A threshold is the least energy that an electron has to bring for the parts at rest, with no barrier or resonance calculated, and a negative one means that the step gives out energy. Single points in PySCF, in a triple-zeta basis with diffuse functions (quadruple zeta for CCSD(T)), on ωB97X-D3(BJ) structures, with a shared spin–orbit shift and, unless the value is vertical, zero-point energy. A member may never have been made. Each ion has the lowest form that any start reached. Other isomers weren't searched for, and may lie lower. The check that follows covers only the members that are marked as within it. On 16 measured thresholds of dissociative ionisation (of halomethanes, three hydrides and three carbonyls), ωB97M-V is off by a mean of 0.25 eV (2.1%), which passes the limit of 3% that was set beforehand, as do its trends."], "members": [{"member": "e⁻ + NCl → N⁺ + Cl + 2 e⁻", "ωB97M-V": 17.36, "PBE0-D3(BJ)": 17.7, "r²SCAN-D4": 17.82, "B2GP-PLYP-D3(BJ)": 17.15, "CCSD(T)": 17.11}, {"member": "e⁻ + NCl2 → NCl⁺ + Cl + 2 e⁻", "ωB97M-V": 12.77, "PBE0-D3(BJ)": 13.0, "r²SCAN-D4": 13.01, "B2GP-PLYP-D3(BJ)": 12.68, "CCSD(T)": 12.65}, {"member": "e⁻ + NCl3 → NCl2⁺ + Cl + 2 e⁻", "ωB97M-V": 11.47, "PBE0-D3(BJ)": 11.46, "r²SCAN-D4": 11.35, "B2GP-PLYP-D3(BJ)": 11.38, "CCSD(T)": 11.45}], "agreement": {"margin": 0.05, "all methods": {"on_each_member's_sign": {"agree": 3, "disagree": 0}, "on_each_pair's_order": {"agree": 3, "disagree": 0}}, "PBE0-D3(BJ) against ωB97M-V": {"on_each_member's_sign": {"agree": 3, "disagree": 0}, "on_each_pair's_order": {"agree": 3, "disagree": 0}, "mean_difference": 0.187, "mean_absolute_difference_as_percent_of_the_mean_size": 1.4, "mean_absolute_difference_in_changes_between_members_as_percent_of_their_mean_size": 5.9}, "r²SCAN-D4 against ωB97M-V": {"on_each_member's_sign": {"agree": 3, "disagree": 0}, "on_each_pair's_order": {"agree": 3, "disagree": 0}, "mean_difference": 0.193, "mean_absolute_difference_as_percent_of_the_mean_size": 2.0, "mean_absolute_difference_in_changes_between_members_as_percent_of_their_mean_size": 9.8}, "B2GP-PLYP-D3(BJ) against ωB97M-V": {"on_each_member's_sign": {"agree": 3, "disagree": 0}, "on_each_pair's_order": {"agree": 3, "disagree": 0}, "mean_difference": -0.13, "mean_absolute_difference_as_percent_of_the_mean_size": 0.9, "mean_absolute_difference_in_changes_between_members_as_percent_of_their_mean_size": 2.0}, "CCSD(T) against ωB97M-V": {"on_each_member's_sign": {"agree": 3, "disagree": 0}, "on_each_pair's_order": {"agree": 3, "disagree": 0}, "mean_difference": -0.13, "mean_absolute_difference_as_percent_of_the_mean_size": 0.9, "mean_absolute_difference_in_changes_between_members_as_percent_of_their_mean_size": 3.9}}}, {"quantity": "the threshold at 0 K of dissociative attachment, with the electron on what remains, in eV", "methods_and_checks": ["A threshold is the least energy that an electron has to bring for the parts at rest, with no barrier or resonance calculated, and a negative one means that the step gives out energy. Single points in PySCF, in a triple-zeta basis with diffuse functions (quadruple zeta for CCSD(T)), on ωB97X-D3(BJ) structures, with a shared spin–orbit shift and, unless the value is vertical, zero-point energy. A member may never have been made. Each ion has the lowest form that any start reached. Other isomers weren't searched for, and may lie lower. Thresholds of attachment aren't checked against measurements."], "members": [{"member": "e⁻ + NCl2 → NCl⁻ + Cl", "note": "In ωB97M-V the form found of NCl⁻ lies 0.07 eV above N and Cl⁻, so it's at best metastable, and a loose complex of those would be lower.", "ωB97M-V": 1.28, "PBE0-D3(BJ)": 1.42, "r²SCAN-D4": 1.44, "B2GP-PLYP-D3(BJ)": 1.2, "CCSD(T)": 1.22}, {"member": "e⁻ + NCl3 → NCl2⁻ (as loosely held pieces) + Cl", "note": "NCl2⁻ has 1 stretched or broken N–Cl bond (4.59 Å). Without the long bond, its pieces are NCl (Hirshfeld charge -0.13) and Cl (Hirshfeld charge -0.87). So this value isn't comparable with an intact ion's.", "ωB97M-V": -0.62, "PBE0-D3(BJ)": -0.67, "r²SCAN-D4": -0.83, "B2GP-PLYP-D3(BJ)": -0.77, "CCSD(T)": -0.66}], "agreement": {"margin": 0.05, "all methods": {"on_each_member's_sign": {"agree": 2, "disagree": 0}, "on_each_pair's_order": {"agree": 1, "disagree": 0}}, "PBE0-D3(BJ) against ωB97M-V": {"on_each_member's_sign": {"agree": 2, "disagree": 0}, "on_each_pair's_order": {"agree": 1, "disagree": 0}, "mean_difference": 0.045, "mean_absolute_difference_as_percent_of_the_mean_size": 10.0, "mean_absolute_difference_in_changes_between_members_as_percent_of_their_mean_size": 10.0}, "r²SCAN-D4 against ωB97M-V": {"on_each_member's_sign": {"agree": 2, "disagree": 0}, "on_each_pair's_order": {"agree": 1, "disagree": 0}, "mean_difference": -0.025, "mean_absolute_difference_as_percent_of_the_mean_size": 19.5, "mean_absolute_difference_in_changes_between_members_as_percent_of_their_mean_size": 19.5}, "B2GP-PLYP-D3(BJ) against ωB97M-V": {"on_each_member's_sign": {"agree": 2, "disagree": 0}, "on_each_pair's_order": {"agree": 1, "disagree": 0}, "mean_difference": -0.115, "mean_absolute_difference_as_percent_of_the_mean_size": 12.1, "mean_absolute_difference_in_changes_between_members_as_percent_of_their_mean_size": 3.7}, "CCSD(T) against ωB97M-V": {"on_each_member's_sign": {"agree": 2, "disagree": 0}, "on_each_pair's_order": {"agree": 1, "disagree": 0}, "mean_difference": -0.05, "mean_absolute_difference_as_percent_of_the_mean_size": 5.3, "mean_absolute_difference_in_changes_between_members_as_percent_of_their_mean_size": 1.1}}}]}